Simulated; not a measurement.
{"film": "amorphous In–Ga oxide (In:Ga = 1:5)", "defect": "one added Cl", "series": "Added Cl atoms in amorphous In–Ga oxide (In:Ga = 1:5), from site to site", "method": "Plane-wave PAW DFT in our DFT code, at the one k-point (¼, ¼, ¼) and at the film's own fixed lattice. r²SCAN found the structures, with the middle of a smooth cutoff at 330 eV in the searches and then at 540 eV. HSE06, DD-PBE0 and HISS are single points at those structures, at 510 eV. DD-PBE0 has 1/ε∞ = 0.298 of exact exchange, by the film's calculated ε∞, and HISS is a double range-separated hybrid. An even number of electrons was relaxed without spin, and then tested for a lower magnetic state in r²SCAN, but not in the hybrids. \"HSE06, relaxed\" is no single point, but has each structure converged again in HSE06. At each charge DFT relaxed starting structures about the site. Where a first round of those gave a form of the wanted sort, with an even number of electrons, a learned potential proposed more. The lowest form of that sort was taken, which needn't be the lowest in the cell. Where hops were searched, it then settled, step by step, into any lower minimum that it reaches with its charge kept, either over less than 0.2 eV or, if that minimum is no hop away, by a way no higher than its lowest hop. The film wasn't annealed about it. Only the ion Cl⁻ was searched, between the film's atoms or in the place of an O that it pushes out. The first starts lay within about 3.5 Å of the chosen O, and were followed wherever they relaxed to. A formation energy has the Fermi level at the same method's conduction edge, counts Cl from ½Cl₂ at rest, and has Kumagai and Oba's correction for a charge's images. The edges are from a 2×2×2 mesh through Γ. Electrons that spread over more than a quarter of the atoms are the band's, and give no value. Atoms' charges and spins, lengths and harmonic wavenumbers are r²SCAN's, the last with all but the defect's own atoms held. A free energy adds the ideal gases, those atoms' modes and an O₂'s spin states, less the chosen O's three modes for each O of the film that those atoms include or replace, and no other change in the film's vibrations or edges. To see whether the glass itself had relaxed, each of r²SCAN's forms was undone and relaxed, which can miss a gain. A form one hop away wasn't, and may include one. It's the end of a hop that was recorded, and others may end lower. In, Ga and Zn count as bonded to O, F or N within 2.65, 2.35 and 2.5 Å, and to Cl within 0.35 more. Two anions are bonded within 2.1 Å, or 2.3 with Cl. A metal's count of O leaves out an added O₂. Its bond to O is broken or made if it passes that length by 0.15 Å on both sides. Coordinates are in Å from the middle of the defect's anions, or from the O that has most of a lone hole, as are a form's distances to the chosen site and to other forms. The film's change leaves out any atom that is added or taken out, with its bonds.", "film's_making": "The film is modelled by 8 cubic, periodic and stoichiometric cells of 180 atoms, with no surface and no hydrogen of their own. A learned potential cooled each from a melt, at 10 K/ps from 1,900 to 700 K, at no pressure. r²SCAN relaxed the cells to zero pressure, though a cube keeps a shear stress of about 1 GPa, and aged them: it put a vacancy (neutral, and +2) or a proton at each O, or a hydride beside each metal atom, relaxed, undid that and relaxed again, and kept any form that was over 0.04 eV lower with no O–O or metal–metal bond. A wider search can still find lower ones. A sputtered or ALD film isn't made so, and its structure may differ.", "known_errors": "At 30 sites of ten such defects in three compositions, r²SCAN's search was repeated with up to twice the starts and other random shakes. Of their 55 forms, 51 kept their energy within 0.05 eV. The other four differed by 0.3 to 0.5 eV (20 to 35% of r²SCAN's mean gap), two each way, so a search can miss a lower form. In cells four times as large, relaxed again in r²SCAN at the lower cutoff and with no new search, 55 formation energies moved by 0.13 eV, and 39 levels by 0.12 (root mean squares; both about 9% of that gap). Those of charged added O, of two holes and of two trapped electrons moved by up to 0.5. At the same structures, 16 r²SCAN levels differed in VASP by 0.04 eV, and 47 formation energies by 0.08 (root mean squares; 3 and 6% of that gap).", "lab_check": "No energy or level of this defect in an amorphous film was compared with a measurement, so those and their trends with composition are unchecked. In crystals, the enthalpies of making ZnCl₂, GaCl₃ and InCl₃ from their metals' oxides and Cl₂, with O₂ given off, were compared with measured ones, at 298 K and with r²SCAN's harmonic modes. HSE06's were 0.06 eV off for each Cl (a root mean square; 25% of these small enthalpies), within our bar of 0.2 eV, r²SCAN's 28%, DD-PBE0's 24% and HISS's 9%. HSE06's changes between metals were off by 12% of the measured changes, within our bar of 50%. None has dispersion, which would lower these open crystals, so errors may cancel there. HSE06's gap of amorphous InGaZnO₄ is 21% under measured ones, and DD-PBE0's and HISS's are 8 to 9% over.", "cell": {"atoms": "In12 Ga60 O108", "side_Å": 13.13, "film's_density_g/cm³": 5.5}, "site": "cell 6, site 101, an O that was chosen at random, apart from its cell's others", "cell's_gap_eV": {"r²SCAN": 1.68, "HSE06": 2.79, "DD-PBE0": 3.98, "HISS": 3.78, "HSE06, relaxed": 2.84}, "calculated_static_permittivity_in_the_correction": 11.8, "charges": [{"charge": "−1", "starting_structures": "45", "it_is": "a chloride ion", "its_anions": [{"atom": "Cl", "its_metals_(and_how_many_O_each_has)": "Ga at 2.38 Å (4 O), Ga at 2.56 Å (4 O)", "Bader_charge_e": -0.66}], "from_the_chosen_site_Å": 3.76, "film's_change": {"furthest_move": "O by 1.48 Å", "move_over_0.5_Å": "3 O, 1 In and 1 Ga", "bonds_broken": "3 In–O", "bonds_made": "2 In–O and 4 Ga–O"}, "atoms_within_3.5_Å_xyz": "Cl 0.00 0.00 0.00; Ga -0.07 -2.04 1.22; Ga 2.05 -0.27 -1.50; O 1.49 1.53 -1.83; O 1.20 -1.24 2.32; O -0.35 -2.85 -0.46; O -1.02 0.49 -2.82; O -2.38 1.61 -1.05; O 2.68 -1.59 -0.27; Ga -2.52 -0.20 -1.91; O -1.73 -1.77 2.08; Ga 1.31 2.95 -0.60; O -3.09 -1.24 -0.39; O -0.51 1.17 3.11; O 1.33 2.96 1.25", "its_own_atoms'_wavenumbers_cm⁻¹": [272, 169, 149], "formation_energy_eV": {"r²SCAN": -0.88, "HSE06": -0.75, "DD-PBE0": -1.29, "HISS": -1.17, "HSE06, relaxed": -0.78}, "of_which_the_images'_correction_in_r²SCAN_eV": 0.07, "to_add_for_a_free_energy_eV": {"against": "1 bar of Cl₂", "100 °C": 0.34}}], "notes": ["At charge −1, the film doesn't go back once the defect is undone, but in r²SCAN stays 0.14 eV over where it began."], "note_on_the_runs": "A run of rough relaxations has up to four, with the time of all and the steps of the longest.", "run_times": ["rough r²SCAN relaxations of a search, in our DFT code, 14 runs (180 to 181 atoms): 87 to 1,210 s each on 4 vCPUs (AMD EPYC, Intel Xeon).", "relaxations with a learned potential, and not DFT (181 atoms): 10 s on one shared H100.", "r²SCAN relaxation and single point, in our DFT code, 3 runs (180 to 181 atoms): 238 to 288 s each on 8 vCPUs (AMD EPYC, Intel Xeon).", "single points in HSE06, DD-PBE0, HISS, with the search for lower states, in our DFT code, 2 runs (180 to 181 atoms): 42 to 53 s each on one H100.", "HSE06 relaxation and single point, in our DFT code, 2 runs (180 to 181 atoms): 23 to 25 s each on one H100.", "r²SCAN force constants by finite differences, in our DFT code, 2 runs (180 to 181 atoms): 239 to 510 s each on 8 vCPUs (AMD EPYC, Intel Xeon).", "the molecule Cl₂ in each method, with its modes, in our DFT code (2 atoms): 158 s on 8 vCPUs (AMD EPYC).", "single points in r²SCAN, HSE06, DD-PBE0, HISS, with the search for lower states, in our DFT code (180 atoms): 153 s on one H100.", "single points in HSE06, with the search for lower states, in our DFT code (180 atoms): 43 s on one H100."]}